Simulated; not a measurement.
{"formula": "Ba2MgWO6", "space_group": "Fm-3m", "property": "the optical frequencies, with the atoms that move in each", "method": {"name": "lattice dynamics at Γ, starting from the crystal as relaxed in HSE06", "program": "our DFT code", "run_in": "HSE06", "as_run": ["Our DFT code calculated the vibrations at Γ by perturbation theory in HSE06, for the relaxed crystal."], "in_general": "The harmonic frequencies at the zone centre of the primitive cell are calculated in the ground state's own method and magnetic order, for a metal or an insulator. They leave out the longitudinal shift, anharmonicity and the rest of the zone, so they can't show that a crystal is stable. Against 15 or more crystals' measurements, r²SCAN's and HSE06's highest frequency was typically 2 or 3% off, more if soft. Our DFT code gives the force constants, or VASP the forces on displaced atoms, from which our own scripts take them. The scripts impose the crystal's symmetry and the acoustic sum rule, and find the modes."}, "notes": ["Our DFT code calculated the vibrations at Γ by perturbation theory in HSE06, for the relaxed crystal."], "structure": {"cell": {"a": 8.099}, "sites": [["Ba", "8c", 0.25, 0.25, 0.25], ["Mg", "4a", 0, 0, 0], ["W", "4b", 0.5, 0.5, 0.5], ["O", "24e", 0.2628, 0, 0]], "relaxed_in": "HSE06", "starting_structure": "a measured one from the Crystallography Open Database"}, "values": {"lowest_optical_vibration_at_Γ_in_cm⁻¹": 119, "highest_vibration_at_Γ_without_the_longitudinal_shift_in_cm⁻¹": 832}, "notes_on_the_results": {"notes": ["Optical vibrations at Γ in cm⁻¹, each with the element that has the largest share of its kinetic energy: 119 (×3, 100% Ba), 131 (×3, 52% Ba), 138 (×3, 100% O), 268 (×3, 100% O), 275 (×3, 59% Mg), 328 (×3, 34% Mg), 445 (×3, 100% O), 556 (×2, 100% O), 595 (×3, 96% O), 832 (100% O). In a polar crystal these are the transverse frequencies.", "Each element's frequency in cm⁻¹, if one of its atoms moved in every primitive cell, all in step, with the other atoms held, as a root mean square over sites and directions: Ba 109, Mg 293, W 234 and O 434. The root mean square of all the frequencies at Γ, with the three acoustic ones as zero, is 360 cm⁻¹."]}, "run_times": {"this_calculation": ["Our DFT code, HSE06 DFPT Γ-point phonons with their ground state (10 atoms, 4×4×4 k-mesh): 2.6 min on 16 vCPUs (AMD EPYC)."]}}